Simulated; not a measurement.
{"compound": "Cu3(C9H15N2)3", "formula": "C27H45Cu3N6", "g_per_mol": 644.3, "ligands_with_charges_guessed_from_their_bond_lengths": {"C9H15N2": "CC(C)c1cc(C(C)C)[n-]n1, bound by 2 N to 2 metal atoms"}, "crystal": "The start is a measured structure (at 100 K, H. V. Rasika Dias et al., 2005, doi:10.1021/ja0427146; COD 4111690). As it's used here, it's in P2_1/c and is made of molecules, with 4 C27H45Cu3N6 in a primitive cell.", "method": "Plane-wave PAW DFT in VASP 6.6.1, at 520 eV, without spin–orbit coupling. rev-vdW-DF2 relaxed the crystal, with its cell and in its starting symmetry unless a mode at Γ proved clearly unstable, and the free molecule. r²SCAN-D4, r²SCAN+rVV10 and, in all but the dearest crystals, PBE0-D4 are single points on those structures. The compound is taken to stay this crystal and to evaporate whole: melting, other crystal forms, the loss of a ligand and decomposition weren't calculated, so a value doesn't show that it can be sublimed. Each molecule is in a cube that keeps it over 9 Å from its images, with a dipole correction. The crystal's k-mesh is 2×1×1 for its energies, in a primitive cell of 13.2×14.5×17.0 Å, and repeats over at least 10.5 Å for its relaxation. PBE0's exact exchange is cut off at 7 Å in both phases. No other size of molecule was tried in the vapour. Its vibrations weren't calculated, so it has no vapour pressure, and the crystal's stability is untested.", "known_errors": ["In a check against measurements, rev-vdW-DF2 met our marks for enthalpies and temperatures, but missed our mark for changes between like compounds. They're mostly halides, carbonyls, cyclopentadienyls and β-diketonates, with no amide or alkoxide. Some vibrations, single points and gases' shapes were redone after its first scores.", "On 69 measured crystals the enthalpy's mean error was 13% in rev-vdW-DF2, 13% in r²SCAN-D4, 19% in r²SCAN+rVV10 and 11% in PBE0-D4, with biases of +8%, +3%, +17% and +3%. Part of that is the measurements', as two of one compound differ by 13% on average, in the 39 that have several. In rev-vdW-DF2 the change between 92 like pairs was off by 14 kJ/mol (81% of its mean size), with the right sign in 40 of the 53 changes of 10 kJ/mol or more.", "On 29, the kelvins at which a measured pressure is reached were off by 8%, 12%, 8% and 12%, in that order of methods, and the pressures by a mean 1.0, 1.6, 1.0 and 1.7 powers of ten. For the 16 metal-organics, hypothetical packings included, log10 of the calculated pressure over the measured one averaged +1.2, +1.9, +0.1 and +2.4, and 9 M(acac)3's entropies of sublimation were 12 to 20% too high, which r²SCAN+rVV10's high enthalpies offset.", "Hypothetical packings were off by 24% in 25 enthalpies and 15% in 6 temperatures, in rev-vdW-DF2. The worst temperature, ZrBr4's, was off by -44%.", "A second DFT program, our DFT code, repeated 44 early crystals' static energies on the same structures. It differed by a mean 1.5% in r²SCAN+rVV10, but was always lower in rev-vdW-DF2: by 4 to 7% for compounds with carbon, and by up to 18% for halides.", "In small crystals, 680 eV (six tested) or finer grids (five) moved the static energies by 0.6% at most. Another 3 Å on the least vacuum and the mesh's least repeat (eleven) moved them by up to 0.3%, or 2% in SbI3. A larger cell for the vibrations moved six crystals' entropies by up to 1.6%, and their lowest optical modes by up to 7%, but in 39 whose first cell had forces of over 0.04 eV/Å it moved the entropy by up to 6%, and in 17 of those a low mode by 10 to 58%. ", "For a random 30 early molecules of over 35 atoms, a longer search of the gas's shapes, from another seed, gained at most 0.6 kJ/mol (0.3% of the static energy). "], "spin": {"net_unpaired_electrons": "0", "about": "No other spin of the crystal's own molecule was calculated. The monomer's spin was chosen separately."}, "sublimation": [{"change": "Cu3(C9H15N2)3, crystal → Cu3(C9H15N2)3, gas", "static_energy_kJ_per_mol": {"rev-vdW-DF2": 201.8, "r²SCAN-D4": 200.8, "r²SCAN+rVV10": 224.6, "PBE0-D4": 188.2, "range": "36.4 kJ/mol, 18% of their mean size"}, "enthalpy_at_298_K_kJ_per_mol_guessed_as_2RT_less": {"rev-vdW-DF2": 196.9, "r²SCAN-D4": 195.8, "r²SCAN+rVV10": 219.6, "PBE0-D4": 183.3, "range": "36.3 kJ/mol, 18% of their mean size"}}, {"change": "1/3 Cu3(C9H15N2)3, crystal → CuC9H15N2 (the monomer), gas", "static_energy_kJ_per_mol": {"rev-vdW-DF2": 346.6, "r²SCAN-D4": 367.7, "r²SCAN+rVV10": 377.5, "PBE0-D4": 346.3, "range": "31.2 kJ/mol, 9% of their mean size"}, "enthalpy_at_298_K_kJ_per_mol_guessed_as_2RT_less": {"rev-vdW-DF2": 341.6, "r²SCAN-D4": 362.8, "r²SCAN+rVV10": 372.5, "PBE0-D4": 341.3, "range": "31.2 kJ/mol, 9% of their mean size"}}], "parts_of_the_first_static_energy_kJ_per_mol": {"parting_the_rigid_molecules_in_rev-vdW-DF2": 220.1, "their_relaxing_in_the_gas_in_rev-vdW-DF2": -18.3, "the_D4_term_of_r²SCAN-D4": 131.9, "the_D4_term_of_PBE0-D4": 224.5}, "in_rev-vdW-DF2": {"mean_bonds_Å": {"measured": {"Cu–N": 1.856}, "relaxed_crystal": {"Cu–N": 1.853}, "gas": {"Cu–N": 1.842}}, "crystal": {"density_g_per_cm3": 1.419, "short_contacts_between_molecules_Å": {"N···H": 2.54, "C···H": 2.68, "H···H": 2.13, "Cu···Cu": 2.76}, "space_group": "P2_1/c", "hall_symbol": "-P 2ybc", "cell_Å_and_degrees": [14.473, 13.243, 17.035, 90.0, 112.528, 90.0], "fractional_sites": "Cu 0.9809 0.9780 0.6154; Cu 0.0689 0.1477 0.5238; Cu 0.2095 0.0351 0.6930; N 0.8956 0.0648 0.5343; N 0.0646 0.9107 0.7122; N 0.9318 0.1379 0.4959; N 0.1637 0.9379 0.7463; N 0.2053 0.1771 0.5697; N 0.2607 0.1367 0.6483; C 0.7660 0.1583 0.4522; C 0.1380 0.8264 0.8347; C 0.3544 0.2544 0.6203; C 0.7955 0.0767 0.5088; C 0.0480 0.8432 0.7649; C 0.8538 0.1954 0.4460; C 0.2091 0.8877 0.8206; C 0.2617 0.2483 0.5522; C 0.3508 0.1833 0.6797; C 0.6271 0.0012 0.4836; C 0.7448 0.0483 0.6324; C 0.8965 0.8352 0.8030; C 0.9547 0.6819 0.7453; C 0.7677 0.3326 0.3427; C 0.9411 0.3616 0.4515; C 0.3519 0.8544 0.9603; C 0.3862 0.8764 0.8275; C 0.2132 0.4203 0.4898; C 0.2933 0.2946 0.4227; C 0.5089 0.0856 0.7562; C 0.4760 0.2511 0.8160; C 0.7365 0.0107 0.5445; C 0.9466 0.7974 0.7436; C 0.8677 0.2827 0.3950; C 0.3178 0.9066 0.8738; C 0.2242 0.3083 0.4715; C 0.4287 0.1559 0.7649; H 0.6906 0.1867 0.4195; H 0.1501 0.7762 0.8883; H 0.4162 0.3041 0.6258; H 0.6212 0.9721 0.4214; H 0.5889 0.0751 0.4739; H 0.5866 0.9492 0.5097; H 0.8237 0.0541 0.6766; H 0.7060 0.9961 0.6601; H 0.7107 0.1237 0.6278; H 0.8923 0.9184 0.8025; H 0.9394 0.8105 0.8688; H 0.8200 0.8046 0.7838; H 0.9854 0.6538 0.6993; H 0.8813 0.6461 0.7311; H 0.0046 0.6560 0.8090; H 0.7147 0.2781 0.3000; H 0.7787 0.3940 0.3036; H 0.7333 0.3655 0.3845; H 0.0154 0.3283 0.4868; H 0.9135 0.3931 0.4984; H 0.9508 0.4242 0.4126; H 0.3044 0.8746 0.9952; H 0.3495 0.7716 0.9530; H 0.4297 0.8760 0.9993; H 0.3592 0.9074 0.7624; H 0.3898 0.7935 0.8233; H 0.4626 0.9051 0.8624; H 0.1659 0.4297 0.5268; H 0.1797 0.4638 0.4303; H 0.2872 0.4532 0.5273; H 0.2982 0.2146 0.4066; H 0.3698 0.3204 0.4616; H 0.2664 0.3385 0.3632; H 0.4753 0.0158 0.7220; H 0.5644 0.0644 0.8192; H 0.5489 0.1231 0.7207; H 0.4186 0.3011 0.8227; H 0.5169 0.2944 0.7843; H 0.5294 0.2308 0.8800; H 0.7710 0.9348 0.5529; H 0.9002 0.8223 0.6781; H 0.8996 0.2520 0.3504; H 0.3261 0.9893 0.8849; H 0.1492 0.2786 0.4321; H 0.3897 0.1142 0.7996"}, "gas": {"Cu3(C9H15N2)3": {"search": "The learned potential OrbMol-v2 relaxed 40 shaken starts, with any groups turned, and no other isomer tried. DFT relaxed the shape that it has in the crystal's start, and the potential's lowest. The first ended lower, by 2.2 kJ/mol.", "ligand_atoms_at_bonding_distance": "Cu has 2 N (×3)", "dipole_D": 0.07, "structure_Å": "Cu 0.756 1.525 -0.734; Cu 0.805 -0.795 1.450; Cu -1.454 -0.777 -0.796; N 2.028 1.563 0.597; N -0.521 1.527 -2.062; N 2.044 0.564 1.543; N -1.508 0.567 -2.054; N -0.422 -2.167 1.389; N -1.414 -2.146 0.435; C 3.665 2.017 2.050; C -1.893 1.936 -3.780; C -1.693 -3.984 1.678; C 3.004 2.450 0.894; C -0.744 2.362 -3.102; C 3.031 0.827 2.430; C -2.344 0.803 -3.091; C -0.581 -3.275 2.149; C -2.189 -3.243 0.598; C 4.650 4.182 0.112; C 2.220 4.790 0.479; C -0.469 4.817 -2.702; C 0.424 3.767 -4.827; C 4.704 0.027 4.127; C 2.254 0.218 4.729; C -4.625 0.592 -4.125; C -3.022 -1.366 -4.140; C -0.317 -3.046 4.626; C 0.699 -5.026 3.417; C -2.893 -4.526 -1.430; C -4.567 -4.032 0.407; C 3.203 3.683 0.058; C 0.138 3.554 -3.337; C 3.267 -0.074 3.608; C -3.496 -0.119 -3.374; C 0.321 -3.544 3.318; C -3.325 -3.531 -0.339; H 4.506 2.496 2.542; H -2.343 2.392 -4.656; H -2.089 -4.917 2.069; H 5.357 3.400 -0.199; H 4.918 4.498 1.133; H 4.781 5.052 -0.549; H 1.180 4.436 0.422; H 2.323 5.672 -0.173; H 2.417 5.103 1.517; H -0.658 4.668 -1.628; H -1.428 5.066 -3.184; H 0.209 5.678 -2.820; H 0.878 2.872 -5.279; H 1.108 4.617 -4.973; H -0.505 3.989 -5.376; H 5.435 -0.190 3.334; H 4.866 -0.683 4.952; H 4.911 1.038 4.514; H 1.220 0.126 4.361; H 2.389 1.243 5.110; H 2.387 -0.483 5.568; H -4.978 1.478 -3.577; H -4.287 0.918 -5.122; H -5.478 -0.088 -4.271; H -2.224 -1.888 -3.591; H -2.625 -1.081 -5.128; H -3.856 -2.071 -4.293; H -0.571 -1.978 4.560; H 0.371 -3.188 5.475; H -1.244 -3.603 4.839; H 1.175 -5.380 2.490; H -0.193 -5.647 3.599; H 1.397 -5.193 4.252; H -2.011 -4.157 -1.975; H -3.707 -4.688 -2.155; H -2.633 -5.499 -0.982; H -4.891 -3.312 1.173; H -4.362 -4.992 0.908; H -5.400 -4.194 -0.294; H 2.969 3.404 -0.988; H 1.097 3.344 -2.823; H 3.095 -1.112 3.260; H -3.888 -0.454 -2.393; H 1.245 -2.958 3.147; H -3.577 -2.573 -0.834"}, "CuC9H15N2 (the monomer)": {"search": "The learned potential OrbMol-v2 relaxed 32 shaken starts, with its groups turned and its ligands swung about the metal. DFT relaxed the shape that it has in the crystal's start, and the potential's lowest. The first ended lower, by 3.9 kJ/mol. The potential then pulled loose donor atoms onto the metal, and searched again if that helped. DFT relaxed the result, which gained under 0.3 kJ/mol, if anything.", "net_unpaired_electrons": 0, "ligand_atoms_at_bonding_distance": "Cu has 1 N", "dipole_D": 4.08, "structure_Å": "Cu -0.566 -2.268 0.819; N 0.776 0.098 1.136; N -0.068 -0.603 0.333; C 0.223 1.331 -0.688; C 0.959 1.279 0.521; C -0.427 0.105 -0.780; C 2.985 2.720 0.191; C 1.024 3.563 1.549; C -0.663 -0.555 -3.191; C -2.650 0.364 -1.916; C 1.839 2.329 1.135; C -1.351 -0.450 -1.821; H 0.170 2.149 -1.402; H 3.586 1.841 -0.088; H 2.593 3.169 -0.736; H 3.651 3.458 0.667; H 0.218 3.288 2.246; H 0.561 4.038 0.668; H 1.667 4.312 2.039; H 0.253 -1.160 -3.130; H -0.380 0.445 -3.556; H -1.336 -1.010 -3.934; H -3.157 0.417 -0.941; H -3.341 -0.083 -2.647; H -2.433 1.395 -2.238; H 2.271 1.875 2.044; H -1.615 -1.478 -1.492"}}}, "run_times": ["r²SCAN single point on a molecule, to choose its spin, in VASP (81 atoms): 145 s on 32 vCPUs (AMD EPYC).", "rev-vdW-DF2 relaxation of a crystal and its cell in VASP (324 atoms): 6,166 s on 32 vCPUs (AMD EPYC).", "single points on a crystal, up to r²SCAN+rVV10, in VASP (324 atoms): 2,209 s on 32 vCPUs (AMD EPYC).", "single points on a crystal, up to PBE0, in VASP (324 atoms): 12,897 s on 32 vCPUs (AMD EPYC).", "rev-vdW-DF2 single point on a molecule in its crystal's shape, in VASP (81 atoms): 253 s on 32 vCPUs (AMD EPYC).", "a search of a molecule's shapes, with the learned potential OrbMol-v2, 4 runs (27 to 81 atoms): 32 to 535 s each on 8 vCPUs (AMD EPYC, Intel Xeon).", "rev-vdW-DF2 relaxation of a molecule in VASP, 2 runs (81 atoms): 3,286 to 4,020 s each on 32 vCPUs (Intel Xeon).", "single points on a molecule, up to r²SCAN+rVV10, in VASP (81 atoms): 1,726 s on 32 vCPUs (AMD EPYC).", "single points on a molecule, up to PBE0, in VASP (81 atoms): 1,250 s on 32 vCPUs (AMD EPYC).", "r²SCAN single point on a molecule, to choose its spin, in VASP, 2 runs (27 atoms): 52 to 177 s each on 16 vCPUs (AMD EPYC).", "rev-vdW-DF2 relaxation of a molecule in VASP, 3 runs (27 atoms): 381 to 1,107 s each on 16 vCPUs (AMD EPYC, Intel Xeon).", "single points on a molecule, up to r²SCAN+rVV10, in VASP (27 atoms): 230 s on 16 vCPUs (Intel Xeon).", "single points on a molecule, up to PBE0, in VASP (27 atoms): 601 s on 16 vCPUs (Intel Xeon)."]}